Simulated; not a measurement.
{"formula": "La4AuGe3", "space_group": "Pmm2", "property": "Mössbauer parameters", "of": {"nucleus": "197Au"}, "method": {"name": "r²SCAN", "program": "dft", "known_error": "Those of linear gold(I) were 11 to 38% too small, and those of square-planar gold(III) up to 1.9 mm/s off, most of all where the measured one is near zero. These runs use the DFT code's usual PAW data, as the ground state did."}, "notes": ["The hyperfine field rests on the calculated magnetic order, leaves out its orbital and dipolar parts, which can be as large, and isn't given as a value. It has hardly been tested at this nucleus, and may be several times off.", "Spin–orbit coupling is left out, which can move the gradients at and beside Au. In our tests it moved some heavy elements' by next to nothing, and Bi's in Bi₂Se₃ by over half.", "The gradients are those of the magnetic state, whose order, uneven filling of the orbitals or slight distortion can give a site a gradient or an asymmetry that the structure's symmetry forbids.", "The line was fitted to shifts from −1.47 to +2.45 mm/s, so one outside that range may be further off.", "The remaining notes are on the crystal's structure and ground state.", "r²SCAN can give a metal moments that are too large, or that the real one lacks, and can choose the wrong order."], "caution": "The crystal's structure or ground state is in some doubt; see the notes after the results.", "structure": {"cell": {"a": 4.298, "b": 4.442, "c": 11.536}, "sites": [["La", "1a", 0, 0, 0], ["La", "1b", 0, 0.5, 0.4952], ["La", "1c", 0.5, 0, 0.2769], ["La", "1d", 0.5, 0.5, 0.7731], ["Au", "1a", 0, 0, 0.7169], ["Ge", "1b", 0, 0.5, 0.214], ["Ge", "1c", 0.5, 0, 0.5595], ["Ge", "1d", 0.5, 0.5, 0.0594]], "relaxed_in": "r²SCAN", "starting_structure": "a calculated one from the Alexandria database"}, "values": {"sites": {"Au": {"isomer_shift_mm_per_s": null, "quadrupole_splitting_mm_per_s": 3.43, "Vzz_1e21_V_per_m2": 30.8, "asymmetry": 0.54, "Vzz_axis": "along b", "contact_hyperfine_field_T": null}}}, "ground_state": {"method": "r²SCAN", "program": "dft", "energy_above_hull_meV_per_atom": 66, "magnetic_order": "ferromagnetic", "kind_of_order_is_decided_in_this_method": false}, "notes_on_the_results": {"notes": ["The parameters are for atoms at rest. Velocities are for the γ ray of 77.3 keV. The splitting has the sign of eQVzz, for the ground level's tabulated quadrupole moment Q of +547 mb (Stone, IAEA, INDC(NDS)-0833, 2021).", "At Au the isomer shift comes out as +6.42 mm/s.", "At Au the calculation gives a contact hyperfine field of +5.7 T, counted as positive along the crystal's net spin moment.", "By Löwdin's projections in the DFT code, Au's d orbitals hold 9.53 electrons, and dxy + dx²−y² − (dxz + dyz)/2 − dz² is 0.00, with z along the axis of Vzz. These counts move charge from anions to cations, so they compare only between sites with like neighbours, and to about 0.03 electron. A positive imbalance makes Vzz more positive, but uneven p orbitals, which aren't counted, often outweigh it.", "The isomer shift is against a source in Pt, from the density at the nucleus by a straight line that is fitted to the measured shifts of 12 sites. It misses those by nearly a fifth of their range, so the shift isn't given as a value.", "The remaining notes are on the crystal's structure and ground state.", "The magnetic order is undecided, since a rougher run with opposed spins, which are slight within the atomic spheres, ended near or below parallel spins and wasn't followed up."]}, "run_times": {"this_property": ["r²SCAN single point with electric field gradients (8 atoms, 1,690 k-points, spin-polarised): 3.0 min on 16 vCPUs (Intel Xeon).", "r²SCAN single point with electric field gradients on a coarser k-mesh as a check (8 atoms, 880 k-points, spin-polarised): 1.9 min on 16 vCPUs (Intel Xeon).", "r²SCAN single point (8 atoms, 384 k-points, spin-polarised): 69 s on 16 vCPUs (AMD EPYC).", "Together these used 97 vCPU-minutes."]}}